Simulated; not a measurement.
{"defect": "La in place of Si", "place": "3.0 Å into the amorphous SiO₂ from interface 1, amorphous La₂O₃ under amorphous SiO₂", "stack": "amorphous La₂O₃ on amorphous SiO₂", "series": ["La on the Si site of amorphous SiO₂ in a stack of amorphous La₂O₃ on amorphous SiO₂, by its depth at interface 1, amorphous La₂O₃ under amorphous SiO₂"], "model": "The clean cell has 195 atoms and is 11.0 × 11.0 Å in the plane. It repeats 13 Å of amorphous La₂O₃ and 13 Å of amorphous SiO₂, with no vacuum. The periodic stack has 13 Å of amorphous La₂O₃ and 13 Å of amorphous SiO₂, with two abrupt interfaces and no hydrogen. Both glasses were melted and quenched together, with walls to keep their cations from mixing, on the learned potential NEP89, and then annealed on the learned potential PET-MAD, while a restraint kept the layers from polarising along the normal. This one was chosen from 8 that r²SCAN relaxed, by their energies, gaps, built-in fields and odd coordinations. r²SCAN aged it by keeping whichever of 280 local disturbances lowered it, and relaxed its atoms and its period at a fixed area. It is one model of many possible local structures.", "method": "Plane-wave PAW DFT in our DFT code, with waves that fade out about a cutoff of 510 eV and end at 561, the one k-point (¼, ¼, ¼) and 0.01 eV of Gaussian smearing. The meta-GGA r²SCAN and the screened hybrid HSE06 each relaxed all the atoms, at a fixed lattice. The learned potential PET-MAD, which knows no charge, relaxed 40 starts near this site and proposed 17 forms. Rough neutral single points, and then the relaxed states' orbitals, suggested which charges could be stable with the Fermi level between about -1.6 and 5.4 eV on HSE06's scale below. No charge past ±4 was tried, nor past ±2 in a cell that differs from the clean one only by an O atom or an added H. r²SCAN relaxed the likeliest forms, and some that were built by rule, with the charge 0 or −1. In each charge that it held, it also relaxed any new form among the lowest two that another learned potential found from those forms and 32 or more distortions. That search had two rounds, whose starts and forms are counted together, repeats included. The second had more and other distortions, and handed up to twice as many forms to r²SCAN. HSE06 relaxed the lowest of them and further starts, with the charge 0 or −1. Each charge's lowest state was then solved again, in every functional, with a free spin and a search for lower electronic states. A charge counts only if it stays at the defect. Its periodic images are removed by this study's own solution of Komsa and Pasquarello's model, with a Gaussian charge and a fitted dipole between layers of calculated permittivity, lined up at the far atoms. As a check, HSE06 relaxed each state again in a cell of twice the area, without that search. A layer's band edges are calculated apart, in the same functional on a k-mesh, and lined up by the potential at its inner atoms. They are the bulk material's, and lack a thin layer's confinement, though a monolayer's are those of the lone sheet. A crystal's have r²SCAN's shift from spin–orbit coupling, which nothing else has, and a glass's lie in the tails of its bands. No energy has vibrations or temperature.", "known_errors": "Against 10 measured levels of dangling bonds at Si and SiC under SiO₂, HSE06 was 0.58 eV off on average (28% of the gap). That failed our check, as it did no better between like cases than predicting no change. On Si its +1/0 levels were on average 0.31 eV too low (28%), and its 0/−1 levels 0.13 eV too high (12%). On SiC those of a C adatom over a second-layer C, which may not be the measured centre, were 2.01 eV too high (62%). Against 46 measured levels of main-group defects in bulk crystals, placed in the middle of such stacks' channels, HSE06 gave a value for 43, and was 0.13 eV off on average (7% of the gap). That missed our marks, but beat predicting no change between like cases. Against 24 measured levels of transition metals placed likewise, HSE06 was 0.18 eV off on average (13% of the gap). That passed our check. Against 9 measured levels in insulators, which are less surely assigned, HSE06 gave a value for 7, and was 0.54 eV off on average (8% of the insulator's calculated gap), mostly too low. That missed our marks, but beat predicting no change between like cases. Against 36 measured valence offsets at insulators, HSE06 was 0.73 eV off on average (36% of their size), mostly too low. That missed our marks, but beat predicting no change between like cases. HSE06's isotropic hyperfine couplings were a median of 22% from 9 measured ones. That missed our marks, but beat predicting no change between like cases. A 4×4 k-mesh moved r²SCAN's formation energies of seven defects by up to 0.03 eV (about 1%) in a stack on Si that is 12 Å wide, and a Si vacancy's by 0.18 eV (about 5%) in one of 11 Å. The search for forms had one round unless the method says two, and it can miss a lower one, above all in a glass. After one round, a harder search put some charge over 0.1 eV lower in r²SCAN in 18 of 70 random defects, by 0.55 eV on average (19% of those formation energies) and up to 1.3. After two, a third round did so in 8 of 50 others, by 0.47 eV on average (23% of those formation energies) and up to 1.0. A state with fewer than two unpaired electrons had our DFT code's light search for lower electronic states, and its standard one lowered none of 180 such states. In 139 defects, VASP's r²SCAN levels on the same structures differed by 0.02 eV on average (0.8% of the first layer's HSE06 gap).", "notes": ["In charge −1 the atoms ended in different forms in HSE06 and r²SCAN, so part of their difference is one of structure.", "In HSE06's charge −1 the stack has rebonded well beyond the defect, and an atom over 5 Å away has moved by over 1 Å. Its energy and levels include that rearrangement.", "In HSE06's charge −1 the atoms that have moved or rebonded reach nearly or right across the cell, so that form may need its own periodic images. ", "None of the other charges that were tried gave HSE06 a deep level in that range. This cell can't show a shallow level.", "The defect may have further levels in its own layer's wider gap, since a charge whose orbital lies in the bands of amorphous La₂O₃ can't be kept on it here."], "conventions": "Edges, levels and orbitals count from each functional's own valence edge of amorphous La₂O₃, where that layer comes nearest to the defect. A formation energy has the Fermi level there, and exchanges atoms with double hcp La and Si. A solid element has its r²SCAN structure, a dense k-mesh, and no spin unless it's Cr, Mn, Fe, Co or Ni. A hybrid's energy for a metal is a doubtful zero, as the program often warned there of an unstable state, and its search lowered Co and Ni by 0.1 to 0.3 eV an atom. Atoms keep their numbers in the clean stack. The near atoms' places count from the defect's centre, with z across the layers. Each is at its periodic image nearest that, so a bond may cross the cell's edge. An IAO charge is an atom's charge in our DFT code's intrinsic atomic orbitals.", "the_site_in_the_clean_stack_in_HSE06": {"atoms": [{"atom": "Si124", "bonds_angstrom": ["O 1.605", "O 1.613", "O 1.621", "O 1.674"], "bond_angles_degrees": [104.4, 105.9, 108.4, 109.3, 113.1, 115.9], "iao_charge": 1.82}]}, "band_edges_eV": {"HSE06": {"amorphous La₂O₃": {"valence": 0.0, "conduction": 4.72}, "amorphous SiO₂": {"valence": -2.02, "conduction": 5.45}}, "HISS": {"amorphous La₂O₃": {"valence": 0.0, "conduction": 5.35}, "amorphous SiO₂": {"valence": -2.3, "conduction": 6.24}}, "TASK": {"amorphous La₂O₃": {"valence": 0.0, "conduction": 4.85}, "amorphous SiO₂": {"valence": -2.09, "conduction": 6.41}}, "r²SCAN": {"amorphous La₂O₃": {"valence": 0.0, "conduction": 3.73}, "amorphous SiO₂": {"valence": -1.84, "conduction": 4.52}}}, "lowest held charges as the Fermi level rises through the gap of amorphous La₂O₃": {"HSE06": ["−1"], "HISS": ["−1"], "TASK": ["−1"], "r²SCAN": ["−1"]}, "charge_states": [{"charge": "−1", "formation_energy_eV": {"HSE06": 1.24, "HISS": 1.72, "r²SCAN": 0.38}, "in_HSE06": {"net_spin_moment_mu_B": 0, "atoms": [{"atom": "La196", "bonds_angstrom": {"O46": 2.197, "O148": 2.212, "O172": 2.309, "O60": 2.42}, "bond_angles_degrees": [95.1, 101.3, 103.5, 108.4, 116.5, 132.4], "iao_charge": 1.33}, {"atom": "La34", "bonds_angstrom": {"O89": 2.202, "O190": 2.486, "O45": 2.508, "O62": 2.509, "O63": 2.564, "O126": 2.754}, "iao_charge": 1.17, "iao_charge_in_the_clean_stack": 1.2}, {"atom": "O64", "bonds_angstrom": {"Si107": 1.597, "La1": 2.414, "La25": 2.501}, "bond_angles_degrees": [100.3, 120.0, 133.9], "iao_charge": -0.87, "iao_charge_in_the_clean_stack": -0.87}], "new_bonds_angstrom": {"La5–O183": 2.72, "La7–O166": 3.03, "La15–O172": 2.61, "La25–O64": 2.5, "La34–O62": 2.51, "O46–La196": 2.2, "O60–La196": 2.42, "O148–La196": 2.21, "O172–La196": 2.31}, "broken_bonds_angstrom": {"La34–O64": 4.1}, "largest_move_of_a_host_atom_angstrom": {"within 5 Å": 1.13, "beyond": 1.27}, "included_correction_for_periodic_images_eV": 0.03, "near_atoms_angstrom": {"La196": [0.0, 0.0, 0.0], "O46": [0.41, 2.15, -0.19], "O148": [0.25, -0.3, 2.18], "O172": [-1.71, -0.55, -1.46], "O60": [1.79, -1.5, -0.64], "Si111": [1.71, -0.37, 2.8], "Si102": [0.29, 2.89, -1.59], "O63": [-0.33, 1.94, -2.74], "Si99": [2.49, -2.26, 0.6], "Si106": [-1.64, -1.83, -2.43], "O150": [2.72, -1.18, 1.8], "O181": [-0.13, -2.17, -2.94], "O43": [1.41, -3.4, 1.07], "O133": [2.33, 1.1, 3.03], "La36": [2.24, -1.37, -3.08], "O78": [-2.19, -3.17, -1.67], "O157": [3.73, 0.26, -2.08], "O45": [1.29, -0.23, -4.89], "La34": [0.66, 2.19, -5.09], "Si107": [3.21, 4.09, -2.19], "O62": [-1.6, 1.15, -5.4], "La1": [4.46, 1.3, -4.28], "O64": [4.13, 3.51, -3.36], "O190": [0.7, 4.67, -4.89], "O126": [3.18, 1.67, -6.08], "La25": [-4.63, 4.52, -3.82], "O89": [0.8, 2.39, -7.28]}}, "higher_forms_without_the_electronic_search": {"r²SCAN": [{"eV_higher": 0.08, "net_spin_moment_mu_B": 0, "new_bonds_angstrom": {"La5–O78": 3.11, "La5–O183": 2.74, "La7–O166": 3.0, "La15–O172": 2.6, "La25–O64": 2.51, "O46–La196": 2.22, "O60–La196": 2.43, "O148–La196": 2.22, "O172–La196": 2.33}, "broken_bonds_angstrom": {"La34–O64": 4.01}}, {"eV_higher": 0.59, "net_spin_moment_mu_B": 0, "new_bonds_angstrom": {"La3–O62": 2.48, "La5–O60": 2.55, "La5–O78": 2.82, "La5–O183": 2.54, "La7–O166": 2.89, "La15–O172": 2.45, "La15–O186": 2.43, "La17–O89": 2.5, "La25–O64": 2.51, "La32–O86": 3.12, "La36–O46": 2.19, "O46–La196": 2.05, "Si102–O190": 1.62, "O140–La196": 2.5, "O148–La196": 2.28, "O172–La196": 2.4}, "broken_bonds_angstrom": {"La5–O186": 4.4, "La8–O56": 3.34, "La15–O62": 4.16, "La19–O168": 3.33, "La25–O140": 4.74, "La34–O64": 3.77, "La36–O54": 3.32, "La36–O70": 4.08, "O46–Si102": 3.71}}]}}], "to_add_to_HSE06's_formation_energies_eV": {"with La from amorphous La₂O₃ that is in equilibrium with the element O": 8.48, "with Si from amorphous SiO₂ that is in equilibrium with the element O": -8.58}, "charges_tried_and_not_held": {"HSE06": {"0": "the charge or a change of bonds went elsewhere in the stack"}, "r²SCAN": {"0": "the charge or a change of bonds went elsewhere in the stack"}}, "agreement_of_the_functionals": {"formation_energies_of_one_sign": "1 of 1"}, "run_times": ["r²SCAN relaxation in our DFT code (195 atoms): 94 s on 16 vCPUs (AMD EPYC).", "search of the defect's forms with the learned potential PET-MAD, 2 runs (195 atoms): 178 to 200 s each on 16 vCPUs (AMD EPYC, Intel Xeon).", "r²SCAN single point with a search for lower states in our DFT code (195 atoms): 114 s on 16 vCPUs (AMD EPYC).", "r²SCAN rough single points on the proposed forms in our DFT code, 5 runs (195 atoms): 52 to 307 s each on 16 vCPUs (AMD EPYC 9755, Intel Xeon 6975P-C, Intel Xeon Platinum 8259CL).", "r²SCAN relaxation in our DFT code, 14 runs (195 atoms): 16 to 38 s each on one H100.", "relaxations with a learned potential, and not DFT, 2 runs (195 atoms): 9 to 22 s each on one shared H100.", "r²SCAN single point with a search for lower states in our DFT code (195 atoms): 12 s on one H100.", "HSE06 relaxation in our DFT code (195 atoms): 438 s on 16 vCPUs (AMD EPYC).", "HSE06 single point with a search for lower states in our DFT code (195 atoms): 28 s on one H200.", "HSE06 relaxation in our DFT code, 5 runs (195 to 390 atoms): 24 to 68 s each on one H100.", "HSE06 single point with a search for lower states in our DFT code (195 atoms): 30 s on one H100.", "HISS single point with a search for lower states in our DFT code (195 atoms): 43 s on one H100.", "HISS single point with a search for lower states in our DFT code (195 atoms): 43 s on one H200.", "TASK single point with a search for lower states in our DFT code (195 atoms): 12 s on one H100.", "TASK single point with a search for lower states in our DFT code (195 atoms): 116 s on 16 vCPUs (AMD EPYC)."]}